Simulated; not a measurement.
{"formula": "LaAu2Al", "space_group": "R-3m", "property": "electric field gradients and quadrupole couplings", "method": {"name": "r²SCAN", "program": "dft", "known_error": "These runs use's own PAW data, which differ from the ground state's."}, "notes": ["The gradients are for atoms at rest. Vzz is the tensor's principal value of largest size. A coupling is the size of eQVzz/h, for the isotope's tabulated quadrupole moment Q (Stone, IAEA, INDC(NDS)-0833, 2021).", "Spin–orbit coupling is left out, which can move the gradients at and beside Au. In our tests it moved some heavy elements' by next to nothing, and Bi's in Bi₂Se₃ by over half."], "caution": "Some of these results are doubtful; see the notes after them.", "structure": {"cell": {"a": 4.414, "c": 16.15}, "sites": [["La", "3a", 0, 0, 0], ["Au", "6c", 0, 0, 0.2142], ["Al", "3b", 0, 0, 0.5]], "relaxed_in": "r²SCAN", "starting_structure": "a calculated one from the Alexandria database"}, "values": {"sites": {"La": {"Vzz_1e21_V_per_m2": -5.82, "asymmetry": 0.0, "isotope": "139La", "quadrupole_coupling_size_MHz": 29.0, "highest_NQR_line_MHz": 6.22}, "Au": {"Vzz_1e21_V_per_m2": 11.8, "asymmetry": 0.0, "Vzz_axis": "along c", "isotope": "197Au", "quadrupole_coupling_size_MHz": 156, "highest_NQR_line_MHz": 78.1}, "Al": {"Vzz_1e21_V_per_m2": 1.57, "asymmetry": 0.0, "isotope": "27Al", "quadrupole_coupling_size_MHz": 5.56, "highest_NQR_line_MHz": 1.67}}}, "ground_state": {"method": "r²SCAN", "program": "dft", "energy_above_hull_meV_per_atom": 78, "magnetic_order": "none"}, "notes_on_the_results": {"notes": ["By Löwdin's projections in the DFT code, Au's d orbitals hold 9.59 electrons, and dxy + dx²−y² − (dxz + dyz)/2 − dz² is −0.04, with z along the axis of Vzz. These counts move charge from anions to cations, so they compare only between sites with like neighbours, and to about 0.03 electron. A positive imbalance makes Vzz more positive, but uneven p orbitals, which aren't counted, often outweigh it.", "The gradient at Au is less sure than the known error says. Those of linear gold(I) were 11 to 38% too small, and those of square-planar gold(III) up to 1.9 mm/s off, most of all where the measured one is near zero.", "At La and Al, a coarser mesh of k-points may change the gradient by up to a quarter, or by 0.04 × 10²¹ V/m² where it is small."]}, "run_times": {"this_property": ["r²SCAN single point with electric field gradients (4 atoms, 12,800 k-points): 3.9 min on 4 vCPUs (Intel Xeon).", "r²SCAN single point with electric field gradients on a coarser k-mesh as a check (4 atoms, 5,324 k-points): 96 s on 4 vCPUs (Intel Xeon).", "r²SCAN single point (4 atoms, 2,560 k-points): 31 s on 4 vCPUs (Intel Xeon).", "Together these used 24 vCPU-minutes."]}}